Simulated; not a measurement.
{"formula": "Y3GaO", "space_group": "Cmcm", "property": "phonon-limited electrical resistivity", "method": {"name": "An attempt at harmonic phonons and their coupling to the electrons by linear response in r²SCAN, without spin–orbit coupling, and then at the Boltzmann equation, whose result our own script scales to the converged plasma energy", "program": "dft", "known_error": "In our tests it gave 0.35 to 1.6 times the measured resistivities of 37 compounds, and typically 0.85 times."}, "caution": "Some of these results are doubtful; see the notes after them.", "values": {"resistivity_300K_microohm_cm": null}, "structure": {"cell": {"a": 3.669, "b": 12.217, "c": 9.404}, "sites": [["Y", "4c", 0, 0.0533, 0.25], ["Y", "8f", 0, 0.3714, 0.0498], ["Ga", "4c", 0, 0.7472, 0.25], ["O", "4a", 0, 0, 0]], "relaxed_in": "r²SCAN", "starting_structure": "a calculated one from the Alexandria database"}, "ground_state": {"method": "r²SCAN", "program": "dft", "energy_above_hull_meV_per_atom": 36, "magnetic_order": "antiferromagnetic"}, "notes_on_the_results": {"notes": ["No value is given. The ground state has moments, which a run in PBEsol didn't keep, and this calculation is of the crystal without them.", "The run's numbers follow all the same. They may be far off.", "The DFT code relaxed the crystal again in r²SCAN, where its volume is 0.3% larger. Linear response gave its harmonic phonons and their coupling to the electrons, on a mesh that stands for a supercell 11 Å wide. The electrons' smearing of 0.4 eV, with which the phonons were calculated, can hide a weak charge-density wave. For the sums over the Fermi surface, the phonons and their coupling were interpolated onto a much denser mesh.", "By the Boltzmann equation, phonons give a perfect crystal 77.8 μΩ cm at 300 K, as the inverse of its mean conductivity. It is 37.7 along a, 156 along b and 177 along c.", "Carriers, in r²SCAN: a plasma energy of 3.00 eV, 0.69 states per eV per atom at the Fermi level, and a root mean square speed of 0.32 × 10⁶ m/s. The plasma energy is a root mean square over directions. It is 4.47 along a, 1.97 along b and 1.78 along c.", "Scattering: λ = 0.52, and λ_tr = 0.63 with each collision counted by how much it turns the current. Half of λ_tr comes from phonons under 13.7 meV. The lifetime, by Drude's formula, is 6.97 fs.", "In μΩ cm, the resistivity is 1207 λ_tr over the square of the plasma energy in eV, times 0.96 for how fully 300 K excites the phonons, and times 0.96 for the rest: the current favours the states that scatter least, and the bands change within kT of the Fermi level. With only the temperature and the phonons' excitation changed, as in Ziman's formula, it rises by 0.357% per K at 300 K, and falls to 13.5 μΩ cm at 77 K, where that formula errs high. Half of the resistivity at 77 K comes from phonons under 12.4 meV.", "The mean free path, weighted by the current, is 2.90 nm. That is so short that a real crystal's resistivity would begin to saturate, below this value. A square wire 8 nm wide along a, the best of three directions at right angles, would have 44.0 μΩ cm, if its walls scatter every electron diffusely. Wires in other directions may differ: in our two tests on cubic metals, they gave up to 7% more in NiAl, and about twice as much in ReO₃.", "By Drude's formula, the resistivity is scaled from the plasma energy on the Fermi surface's mesh to the converged one. The mean free path isn't scaled, and its change with the mesh isn't given. With an eighth of the points on the mesh for the Fermi surface, the resistivity comes out within 1%, and the wire's differs by 1%. The full mesh's density of states is within 3% of the converged one. The phonons' own mesh wasn't refined. At q = (0, 0, 0.5), q = (0, 1, 0), q = (0.5, 0.5, 0) and q = (0.5, 0.5, 0.5) in the reciprocal axes of the cell that is given, where a distortion would double the primitive cell, the phonons are merely interpolated, so an instability there could be missed.", "The remaining notes are on the crystal's structure and ground state.", "Only some starts reach its moments, and DFT often gives such a metal moments that the real one lacks, so this one's may not be real."]}, "run_times": {"this_property": ["r²SCAN single point, 2 runs (10 atoms): 11 s (40 k-points) and 38 s (432 k-points) on 4 vCPUs (Intel Xeon).", "r²SCAN relaxation, 2 runs (10 atoms): 17 s (180 k-points, 6 steps) and 20 s (432 k-points, 4 steps) on 16 vCPUs (Intel Xeon).", "r²SCAN DFPT electron–phonon coupling with its ground state, Boltzmann resistivity and Eliashberg equations (10 atoms, 162 k-points, 6-point q-mesh, 3,072-point fine k- and q-mesh): 22 min on 60 vCPUs (AMD EPYC).", "Together these used 22 vCPU-hours."]}}